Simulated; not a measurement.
{"formula": "K3SbS4", "space_group": "Cmc2_1", "property": "the electronic and static permittivities, Born charges and optical vibrations at Γ", "method": {"name": "the dielectric response, starting from the crystal as relaxed in PBE+D3", "program": "our DFT code", "run_in": "PBE+D3", "as_run": ["Our DFT code calculated the response to a field and the vibrations at Γ by perturbation theory in PBE+D3, for the relaxed crystal. The k-mesh may be coarse for the vibrations. It wasn't refined further, since a small error in their forces would change the static permittivity by under 4%."], "by_quantity": ["birefringence: PBE+D3, of the electrons alone, at long wavelengths; in size", "refractive index: PBE+D3, of the electrons alone, at long wavelengths"], "in_general": "Perturbation theory gives the electronic permittivity and, except in most magnets, the Born charges. Where it can't take the ground state's functional, another stands in. Harmonic vibrations give the ions' part. Against measurements, r²SCAN's electronic permittivity was typically 5% off (HSE06's 2%), at worst 31% high or 66% low, and the top frequency 3%. Across 120 crystals, r²SCAN's static permittivity was typically 4% off below 20, and 21% above. Our DFT code gives the electrons' response and force constants. A repeat uses VASP. Our own scripts take slopes where runs give only forces or Berry phases, impose symmetry and sum rules, find the modes, and apply Gonze and Lee's formulas."}, "caution": "Some of these results are doubtful; see the notes after them.", "values": {"electronic_permittivity": 4.04, "static_permittivity": 7.5, "refractive_index": 2.01, "birefringence": 0.024, "lowest_optical_vibration_at_Γ_in_cm⁻¹": 23, "highest_vibration_at_Γ_without_the_longitudinal_shift_in_cm⁻¹": 365, "highest_vibration_at_Γ_with_the_longitudinal_shift_in_cm⁻¹": 374}, "structure": {"cell": {"a": 10.566, "b": 11.172, "c": 7.627}, "sites": [["K", "4a", 0, 0.2058, 0], ["K", "8b", 0.2256, 0.4724, 0.01], ["Sb", "4a", 0, 0.2545, 0.5011], ["S", "4a", 0, 0.0682, 0.3518], ["S", "4a", 0, 0.4132, 0.2948], ["S", "8b", 0.1823, 0.2687, 0.6795]], "relaxed_in": "PBE+D3", "starting_structure": "a measured one from the Crystallography Open Database"}, "notes_on_the_results": {"notes": ["Our DFT code calculated the response to a field and the vibrations at Γ by perturbation theory in PBE+D3, for the relaxed crystal. The k-mesh may be coarse for the vibrations. It wasn't refined further, since a small error in their forces would change the static permittivity by under 4%.", "Electronic permittivity ε∞, with the ions held: 4.09 along a, 3.99 along b and 4.04 along c, with a mean of 4.04. Well below the gap and above the vibrations, the mean gives a refractive index of 2.010, and the birefringence is 0.024.", "Born charges in e, as means over directions: K1 +1.20 (principal values +1.07, +1.11 and +1.41), K2 +1.20 (principal values +1.06, +1.09 and +1.43), Sb +2.85, S1 −1.67 (principal values −2.21, −1.44 and −1.34), S2 −1.64 (principal values −2.19, −1.37 and −1.35), S3 −1.57 (principal values −2.04, −1.37 and −1.29). For a shift and a field along c they are +1.41, +1.10, +2.86, −1.45, −1.86 and −1.57.", "Static permittivity, with the ions free and the cell held: 8.02 along a, 7.07 along b and 7.51 along c, with a mean of 7.54. Of the 3.50 that the ions add to the mean, 0.61 comes from the vibration at 67 cm⁻¹ (kinetic energy 80% K and 13% Sb), 0.50 from that at 193 cm⁻¹ (69% S and 24% K) and 0.44 from that at 195 cm⁻¹ (70% S and 25% K). The lowest vibration that adds 0.1 or more is at 46 cm⁻¹ (57% K, 25% S and 18% Sb), and adds 0.14. The polar vibrations' mean frequency, weighted by what each adds and taken over inverse squares, is 95 cm⁻¹.", "Optical vibrations at Γ, without the longitudinal shift, run from 23 to 365 cm⁻¹, and number 45. The lowest one's kinetic energy is 76% K and 21% S, and the highest one's 72% S and 27% Sb. With the field that a long polar wave brings, the highest frequency in any direction is 374 cm⁻¹."]}, "run_times": {"this_calculation": ["Our DFT code, PBE+D3 DFPT Γ-point phonons, permittivity and Born charges with their ground state (16 atoms, 32 k-points, 144-point k-mesh for the field's response in a reduced basis): 4.0 min on 16 vCPUs (Intel Xeon)."]}}